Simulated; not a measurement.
{"series": "The ions of Hf(py)X4, in the gas", "what_changes": "the ligand X", "about": "These values are gathered from the members' own records, and the series may have further members that aren't given here. A pair of members is compared in the methods that have both. The methods disagree on it if two put it in opposite orders, each by more than any stated margin, and it's otherwise too close to tell if one is within that margin. Signs are counted likewise. A percentage is null where the mean size is within the margin. Agreement between methods doesn't show that they're right.", "quantities": [{"quantity": "the vertical ionisation energy, in eV", "methods_and_checks": ["Single points in PySCF, in a triple-zeta basis with diffuse functions (quadruple zeta for CCSD(T)), on ωB97X-D3(BJ) structures, with a shared spin–orbit shift and, unless the value is vertical, zero-point energy. A member may never have been made. The check that follows covers only the members that are marked as within it. On 24 measured vertical ionisation energies of transition metals' compounds (d⁰ and d¹⁰ halides and oxides, metallocenes and two carbonyls), ωB97M-V is off by a mean of 0.22 eV (2.3%), which passes the limit of 5% that was set beforehand, as do its trends."], "members": [{"member": "HfF4(py) (X = F)", "ωB97M-V": 10.63, "PBE0-D3(BJ)": 10.61, "r²SCAN-D4": 10.49, "B2GP-PLYP-D3(BJ)": 10.73}, {"member": "HfCl4(py) (X = Cl)", "ωB97M-V": 10.5, "PBE0-D3(BJ)": 9.97, "r²SCAN-D4": 9.64, "B2GP-PLYP-D3(BJ)": 10.59}, {"member": "Hf(OMe)4(py) (X = OMe, methoxo)", "ωB97M-V": 9.11, "PBE0-D3(BJ)": 8.48, "r²SCAN-D4": 8.0, "B2GP-PLYP-D3(BJ)": 8.93}], "agreement": {"margin": 0.05, "all methods": {"on_each_member's_sign": {"agree": 3, "disagree": 0}, "on_each_pair's_order": {"agree": 3, "disagree": 0}}, "PBE0-D3(BJ) against ωB97M-V": {"on_each_member's_sign": {"agree": 3, "disagree": 0}, "on_each_pair's_order": {"agree": 3, "disagree": 0}, "mean_difference": -0.393, "mean_absolute_difference_as_percent_of_the_mean_size": 3.9, "mean_absolute_difference_in_changes_between_members_as_percent_of_their_mean_size": 40.1}, "r²SCAN-D4 against ωB97M-V": {"on_each_member's_sign": {"agree": 3, "disagree": 0}, "on_each_pair's_order": {"agree": 3, "disagree": 0}, "mean_difference": -0.703, "mean_absolute_difference_as_percent_of_the_mean_size": 7.0, "mean_absolute_difference_in_changes_between_members_as_percent_of_their_mean_size": 63.8}, "B2GP-PLYP-D3(BJ) against ωB97M-V": {"on_each_member's_sign": {"agree": 3, "disagree": 0}, "on_each_pair's_order": {"agree": 3, "disagree": 0}, "mean_difference": 0.00333, "mean_absolute_difference_as_percent_of_the_mean_size": 1.2, "mean_absolute_difference_in_changes_between_members_as_percent_of_their_mean_size": 18.4}}}, {"quantity": "the adiabatic ionisation energy, in eV", "methods_and_checks": ["Single points in PySCF, in a triple-zeta basis with diffuse functions (quadruple zeta for CCSD(T)), on ωB97X-D3(BJ) structures, with a shared spin–orbit shift and, unless the value is vertical, zero-point energy. A member may never have been made. Each ion has the lowest form that any start reached. Other isomers weren't searched for, and may lie lower. The check that follows covers only the members that are marked as within it. On 23 measured adiabatic ionisation energies of transition metals' compounds (small oxides, carbonyls, Cp compounds and three monofluorides), ωB97M-V is off by a mean of 0.22 eV (2.9%), which passes the limit of 5% that was set beforehand, as do its trends."], "members": [{"member": "HfF4(py) (X = F)", "note": "HfF4(py)⁺ has 1 stretched or broken Hf–N bond (3.76 Å). Without the long bond, its pieces are HfF4 (Hirshfeld charge +0.07) and C5H5N (Hirshfeld charge +0.93). So this value isn't comparable with an intact ion's.", "ωB97M-V": 10.03, "PBE0-D3(BJ)": 9.79, "r²SCAN-D4": 9.69, "B2GP-PLYP-D3(BJ)": 10.09}, {"member": "HfCl4(py) (X = Cl)", "ωB97M-V": 9.53, "PBE0-D3(BJ)": 9.32, "r²SCAN-D4": 9.28, "B2GP-PLYP-D3(BJ)": 9.49}, {"member": "Hf(OMe)4(py) (X = OMe, methoxo)", "ωB97M-V": 7.92, "PBE0-D3(BJ)": 7.74, "r²SCAN-D4": 7.64, "B2GP-PLYP-D3(BJ)": 7.94}], "agreement": {"margin": 0.05, "all methods": {"on_each_member's_sign": {"agree": 3, "disagree": 0}, "on_each_pair's_order": {"agree": 3, "disagree": 0}}, "PBE0-D3(BJ) against ωB97M-V": {"on_each_member's_sign": {"agree": 3, "disagree": 0}, "on_each_pair's_order": {"agree": 3, "disagree": 0}, "mean_difference": -0.21, "mean_absolute_difference_as_percent_of_the_mean_size": 2.3, "mean_absolute_difference_in_changes_between_members_as_percent_of_their_mean_size": 2.8}, "r²SCAN-D4 against ωB97M-V": {"on_each_member's_sign": {"agree": 3, "disagree": 0}, "on_each_pair's_order": {"agree": 3, "disagree": 0}, "mean_difference": -0.29, "mean_absolute_difference_as_percent_of_the_mean_size": 3.2, "mean_absolute_difference_in_changes_between_members_as_percent_of_their_mean_size": 4.3}, "B2GP-PLYP-D3(BJ) against ωB97M-V": {"on_each_member's_sign": {"agree": 3, "disagree": 0}, "on_each_pair's_order": {"agree": 3, "disagree": 0}, "mean_difference": 0.0133, "mean_absolute_difference_as_percent_of_the_mean_size": 0.4, "mean_absolute_difference_in_changes_between_members_as_percent_of_their_mean_size": 4.7}}}, {"quantity": "the adiabatic electron affinity, in eV", "methods_and_checks": ["Single points in PySCF, in a triple-zeta basis with diffuse functions (quadruple zeta for CCSD(T)), on ωB97X-D3(BJ) structures, with a shared spin–orbit shift and, unless the value is vertical, zero-point energy. A member may never have been made. Each ion has the lowest form that any start reached. Other isomers weren't searched for, and may lie lower. The check that follows covers only the members that are marked as within it. On 36 measured adiabatic electron affinities of transition metals' compounds (mostly oxides and carbonyls, with only two halides), ωB97M-V is off by a mean of 0.20 eV (9.8%), which passes the limit of 12% that was set beforehand, as do its trends."], "members": [{"member": "HfF4(py) (X = F)", "ωB97M-V": 1.04, "PBE0-D3(BJ)": 1.1, "r²SCAN-D4": 1.14, "B2GP-PLYP-D3(BJ)": 0.94}, {"member": "HfCl4(py) (X = Cl)", "ωB97M-V": 1.44, "PBE0-D3(BJ)": 1.54, "r²SCAN-D4": 1.61, "B2GP-PLYP-D3(BJ)": 1.33}, {"member": "Hf(OMe)4(py) (X = OMe, methoxo)", "ωB97M-V": 0.49, "PBE0-D3(BJ)": 0.56, "r²SCAN-D4": 0.62, "B2GP-PLYP-D3(BJ)": 0.37}], "agreement": {"margin": 0.05, "all methods": {"on_each_member's_sign": {"agree": 3, "disagree": 0}, "on_each_pair's_order": {"agree": 3, "disagree": 0}}, "PBE0-D3(BJ) against ωB97M-V": {"on_each_member's_sign": {"agree": 3, "disagree": 0}, "on_each_pair's_order": {"agree": 3, "disagree": 0}, "mean_difference": 0.0767, "mean_absolute_difference_as_percent_of_the_mean_size": 7.7, "mean_absolute_difference_in_changes_between_members_as_percent_of_their_mean_size": 4.2}, "r²SCAN-D4 against ωB97M-V": {"on_each_member's_sign": {"agree": 3, "disagree": 0}, "on_each_pair's_order": {"agree": 3, "disagree": 0}, "mean_difference": 0.133, "mean_absolute_difference_as_percent_of_the_mean_size": 13.5, "mean_absolute_difference_in_changes_between_members_as_percent_of_their_mean_size": 7.4}, "B2GP-PLYP-D3(BJ) against ωB97M-V": {"on_each_member's_sign": {"agree": 3, "disagree": 0}, "on_each_pair's_order": {"agree": 3, "disagree": 0}, "mean_difference": -0.11, "mean_absolute_difference_as_percent_of_the_mean_size": 11.1, "mean_absolute_difference_in_changes_between_members_as_percent_of_their_mean_size": 2.1}}}, {"quantity": "the peak of the total cross section for ionisation by electrons, in Å²", "methods_and_checks": ["The binary-encounter-Bethe (BEB) model, on PySCF's Hartree–Fock orbitals with its threshold moved to DFT's ionisation energy, or on G₀W₀'s levels from ωB97X-D3(BJ). Both have core potentials beyond Ne. On 1 measured peak cross section of a transition metal's compound, BEB on Hartree–Fock's levels is off by 0.30 Å² (2.0%), but that is too few to judge."], "members": [{"member": "HfF4(py) (X = F)", "BEB on Hartree–Fock's levels": 17.2, "BEB on G₀W₀'s levels": 20.5}, {"member": "HfCl4(py) (X = Cl)", "BEB on Hartree–Fock's levels": 26.5, "BEB on G₀W₀'s levels": 30.7}, {"member": "Hf(OMe)4(py) (X = OMe, methoxo)", "BEB on Hartree–Fock's levels": 33.8, "BEB on G₀W₀'s levels": 38.5}], "agreement": {"BEB on G₀W₀'s levels against BEB on Hartree–Fock's levels": {"on_each_member's_sign": {"agree": 3, "disagree": 0}, "on_each_pair's_order": {"agree": 3, "disagree": 0}, "mean_difference": 4.07, "mean_absolute_difference_as_percent_of_the_mean_size": 15.7, "mean_absolute_difference_in_changes_between_members_as_percent_of_their_mean_size": 8.4}}}, {"quantity": "the mean static electronic polarisability, in Å³", "methods_and_checks": ["ωB97M-V without its VV10 term, in PySCF, with all electrons in x2c-TZVPPall and diffuse functions. The polarisability is the electronic part alone, from the dipole in small static fields. The check that follows covers only the members that are marked as within it. On 16 measured polarisabilities (of hydrides, halides, three metallocenes and OsO4), ωB97M-V is off by a mean of 0.31 Å³ (3.6%), which passes the limit of 6% that was set beforehand, as do its trends."], "members": [{"member": "HfF4(py) (X = F)", "ωB97M-V": 14.5}, {"member": "HfCl4(py) (X = Cl)", "ωB97M-V": 23.6}, {"member": "Hf(OMe)4(py) (X = OMe, methoxo)", "ωB97M-V": 25.9}]}]}